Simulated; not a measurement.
{"formula": "Hf2ON2", "space_group": "P1", "property": "relaxed structure and formation energy", "method": {"name": "r²SCAN", "program": "dft", "known_error": "On compounds other than oxides and halides in our tests, it missed measured formation enthalpies by 0.06 eV per atom and volumes by 1.6% on average. Its competing phases and elements may have used any of our builds. Put on one zero, their energies agreed within 0.13 meV per atom in nine of ten, but about one magnetic run in fifty ended in another state."}, "notes": ["A learned potential took the relaxation's first steps, and DFT finished it. No distortion of lower symmetry was looked for, except any that an order of spins or orbitals brings, so the crystal may be unstable against one.", "The values with spin–orbit coupling rest on a further run, with no atom moved. All the others leave it out.", "The hull is built from a list of measured and predicted phases of these elements, in the same method. Most of those were relaxed by a learned potential and then loosely by DFT, which in a few left the potential's cell as it was.", "In our tests the cohesive energies of 22 transition metals missed by 0.4 eV per atom on average, and a compound carries its elements' errors in proportion.", "A label such as Hf1 counts that element's sites, in the structure's order.", "The formation energy is relative to hcp Hf, O₂ molecules and N₂ molecules.", "The gap in r²SCAN is typically 20 to 30% too narrow, by our tests."], "values": {"formation_energy_eV_per_atom": -2.399, "energy_above_hull_meV_per_atom": 71, "cohesive_energy_eV_per_atom": 7.43, "band_gap_eV": 2.67, "gap_is_direct": false, "least_direct_gap_eV": 2.69, "density_g_per_cm3": 10.63, "volume_Å3_per_atom": 12.52, "magnetic_order": "none", "formation_energy_with_spin_orbit_eV_per_atom": -2.395, "band_gap_with_spin_orbit_eV": 2.65, "least_direct_gap_with_spin_orbit_eV": 2.67, "dimensions_of_bonding": 3, "is_polar": true, "nearest_neighbours_Å": {"Hf–N": 2.03, "Hf–O": 2.07}, "neighbours": {"Hf1 and Hf7": "2 O at 2.07 to 2.26 Å and 4 N at 2.08 to 2.35 Å [HfO₂N₄ octahedron, uneven bonds, angles 76 to 107°]", "Hf2 and Hf8": "4 N at 2.03 to 2.24 Å and 2 O (1 at 2.15 to 2.16 and 1 at 2.42 to 2.47 Å) [HfN₄O₂ octahedron, uneven bonds, angles 74 to 107°]", "Hf3, Hf4, Hf5 and Hf6": "4 N at 2.03 to 2.29 Å and 2 O at 2.12 to 2.37 Å [HfN₄O₂ octahedron, uneven bonds, angles 75 to 106°]", "O1, O2, O3 and O4": "4 Hf at 2.07 to 2.47 Å", "N1, N2, N3, N4, N5, N6, N7 and N8": "4 Hf at 2.03 to 2.35 Å"}, "shortest_distances_of_other_pairs_Å": {"Hf–Hf": 3.12}, "lowest_mixture_of_other_formulas": [{"formula": "Hf3O3N2", "space_group": "Cmc2_1", "share_of_atoms": 0.533, "formation_energy_eV_per_atom": -2.988, "structure_is_from": "our own calculations"}, {"formula": "Hf3N4", "space_group": "Pnma", "share_of_atoms": 0.467, "formation_energy_eV_per_atom": -1.873, "structure_is_from": "the Materials Project"}], "energy_above_that_mixture_meV_per_atom": 69}, "structure": {"cell": {"a": 5.414, "b": 5.459, "c": 10.171, "alpha": 75.58, "beta": 75.03, "gamma": 60.67}, "sites": [["Hf", "1a", 0, 0, 0], ["Hf", "1a", 0.0895, 0.1369, 0.678], ["Hf", "1a", 0.2599, 0.2512, 0.2506], ["Hf", "1a", 0.3688, 0.3516, 0.9294], ["Hf", "1a", 0.4919, 0.4934, 0.5001], ["Hf", "1a", 0.5839, 0.625, 0.1783], ["Hf", "1a", 0.7346, 0.7636, 0.7492], ["Hf", "1a", 0.8665, 0.8704, 0.427], ["O", "1a", 0.0385, 0.7448, 0.8456], ["O", "1a", 0.4872, 0.8029, 0.5932], ["O", "1a", 0.8531, 0.5584, 0.3395], ["O", "1a", 0.9818, 0.3102, 0.0909], ["N", "1a", 0.0926, 0.51, 0.5846], ["N", "1a", 0.2575, 0.8597, 0.3386], ["N", "1a", 0.2832, 0.6092, 0.0922], ["N", "1a", 0.3384, 0.0523, 0.8407], ["N", "1a", 0.5572, 0.2576, 0.3386], ["N", "1a", 0.5879, 0.0129, 0.0858], ["N", "1a", 0.7455, 0.3574, 0.8334], ["N", "1a", 0.7926, 0.1026, 0.5895]], "relaxed_in": "r²SCAN", "before_relaxation": {"source": "a calculated one from the Materials Project", "space_group": "P1", "cell": {"a": 5.437, "b": 5.476, "c": 10.194, "alpha": 75.5, "beta": 75.02, "gamma": 60.6}, "sites": [["Hf", "1a", 0, 0, 0], ["Hf", "1a", 0.0896, 0.1345, 0.6786], ["Hf", "1a", 0.2571, 0.2491, 0.2503], ["Hf", "1a", 0.3701, 0.35, 0.9296], ["Hf", "1a", 0.4889, 0.4927, 0.5], ["Hf", "1a", 0.581, 0.6227, 0.1788], ["Hf", "1a", 0.7368, 0.7623, 0.7493], ["Hf", "1a", 0.8619, 0.8688, 0.4279], ["O", "1a", 0.0425, 0.7452, 0.8434], ["O", "1a", 0.4884, 0.8024, 0.592], ["O", "1a", 0.8504, 0.5556, 0.3401], ["O", "1a", 0.9813, 0.3109, 0.0903], ["N", "1a", 0.0905, 0.5097, 0.5857], ["N", "1a", 0.2539, 0.8575, 0.3383], ["N", "1a", 0.2818, 0.6065, 0.0922], ["N", "1a", 0.3395, 0.05, 0.8412], ["N", "1a", 0.5536, 0.2567, 0.3389], ["N", "1a", 0.588, 0.0105, 0.0862], ["N", "1a", 0.7475, 0.3553, 0.8344], ["N", "1a", 0.7914, 0.102, 0.5897]]}}, "notes_on_the_results": {"notes": ["Through its 2 O and 4 N, each Hf shares a face with 1 Hf, edges with 3 Hf, and corners with 9 Hf (Hf–N/O–Hf 113 to 138°).", "The crystal lies 71 meV per atom above another structure of this formula, one from the Materials Project in space group P1 too but with its atoms arranged differently. That structure has a formation energy of −2.470 eV per atom and 12.7 Å³ per atom, and is listed with 40 atoms in its primitive cell. On its own mesh of k-points, that structure's gap is 2.4 eV in r²SCAN.", "No moments survive from a start with parallel spins.", "The band gap is indirect, from a point near k = (0.65, 0.32, 0.33) to a point near k = (0.56, 0.28, 0.31). At their nearest, the two edges' k-points lie 0.10 Å⁻¹ apart. The least direct gap lies at a point near k = (0.58, 0.29, 0.3). Here k is in the reciprocal axes of the conventional cell."]}, "run_times": {"relaxation_and_ground_state": ["The learned potential PET-MAD, first guess at the structure, which DFT may not use (20 atoms): 17 s on 4 vCPUs (AMD EPYC).", "r²SCAN single point, 2 runs (20 atoms): 33 s (60 k-points, spin-polarised) and 41 s (168 k-points) on 16 vCPUs (Intel Xeon).", "r²SCAN single point (20 atoms, 24 k-points): 32 s on 4 vCPUs (Intel Xeon).", "r²SCAN relaxation (20 atoms, 60 k-points, 6 steps): 33 s on 16 vCPUs (Intel Xeon).", "r²SCAN single point with band energies, 3 runs (20 atoms, 60 k-points): from 16 s (bands at 52 k-points) to 24 s (bands at 45 k-points) on 16 vCPUs, summing to 63 s.", "r²SCAN+SOC single point with band energies (20 atoms, 24 k-points, bands at 16 k-points): 23 s on 16 vCPUs (AMD EPYC).", "Together these used 55 vCPU-minutes."]}}